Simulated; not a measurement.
{"formula": "NbSbO4", "space_group": "Pna2_1", "property": "point defect", "of": {"defect": "interstitial O"}, "method": {"name": "r²SCAN supercell at one k-point, searched from several starting structures in PBEsol, relaxed in VASP, given its energies by single points in our DFT code, corrected for its size, and set against HSE06's band edges", "program": "VASP 6.6.1 for the supercells' structures, with our DFT code for their energies, our DFT code for the band edges and the permittivity, and pydefect 0.10.1 for the correction", "known_error": "This sort of defect wasn't checked systematically, but donors' levels deeper than 0.1 eV were 0.4 eV from measured ones on average, and anion vacancies' 0.6 eV; formation energies were 0.5 eV off for Schottky and Frenkel pairs, nearly all in halides, and a like calculation of neutral oxygen vacancies was 0.8 eV off. All those tests but the oxygen vacancies' had VASP's energies for the supercells, and not our DFT code's. The cells weren't relaxed again in our DFT code, which would usually change the energies only slightly. A capture's relaxation and emission peak are more sensitive to that."}, "notes": ["Charges from +2 to −2 were calculated, in a supercell of 96 atoms whose images lie 11.1 Å apart. There, at one mean-value k-point, away from Γ, VASP relaxed 16 defect structures with PBEsol, and then, with r²SCAN, the best at each charge that the defect held. A relaxation stops, often at its first step in the second functional, once it is predicted to gain under 4 meV more in the first or 8 meV in the second, and that gain is counted. One that runs out of steps may have up to 50 meV left. The size correction (after Kumagai and Oba) uses a static permittivity of 28 to 127 by axis.", "Each charge's spin was chosen at a k-point that splits degenerate levels, and in PBEsol unless another came close there, so a higher one may be the true one. Only its likeliest places were calculated, so a lower one may have been missed. Only the nearest neighbours are listed, so longer bonds may be left out. In such a compound of Nb, HSE06's gap may be too wide as well as too narrow, and the levels' depths err with it. The edges' error also passes into the formation energies of charged states, and of those with a shallow or localised carrier.", "The remaining notes are on the crystal's structure and ground state.", "The gap in r²SCAN is typically 20 to 30% too narrow, by our tests."], "structure": {"cell": {"a": 5.567, "b": 4.93, "c": 11.915}, "sites": [["Nb", "4a", 0.1066, 0.014, 0], ["Sb", "4a", 0.0405, 0.4521, 0.253], ["O", "4a", 0.0768, 0.7025, 0.4361], ["O", "4a", 0.138, 0.2188, 0.5373], ["O", "4a", 0.1474, 0.8343, 0.8359], ["O", "4a", 0.1729, 0.1667, 0.1462]], "relaxed_in": "r²SCAN", "starting_structure": "a measured one from the Crystallography Open Database"}, "values": {"host_band_gap_eV": 3.73, "stable_charges": [2, 0, -2], "further_charges_may_be_stable": true, "transition_levels": [{"charges": "+2/0", "above_valence_band_eV": 0.95, "below_conduction_band_eV": 2.78}, {"charges": "0/-2", "above_valence_band_eV": 1.89, "below_conduction_band_eV": 1.83}], "formation_energy_with_fermi_level_at_valence_band_top_eV": {"+2": 0.21, "+1": 1.32, "0": 2.1, "-2": 5.88}, "formation_energy_with_fermi_level_in_mid_gap_eV": 2.1, "growth_for_these_energies": {"favours_the_defect": "most", "chemical_potentials_from_elements_at_0_K_eV": {"O": -1.58}, "in_equilibrium_with": ["solid Nb₂O₅ from the Materials Project", "solid SbO₂ from the Materials Project"]}, "opposite_growth": {"chemical_potentials_from_elements_at_0_K_eV": {"O": -2.47}, "in_equilibrium_with": ["elemental Sb", "solid Nb₂O₅ from the Materials Project"], "adds_to_formation_energy_eV": 0.88}, "capture_of_a_carrier": {"charge_before": 2, "captures": "electron", "zero_phonon_line_eV": 2.61, "relaxation_energy_eV": 2.09, "mean_phonon_energy_meV": null, "huang_rhys_factor": null, "classical_barrier_to_nonradiative_capture_eV": null, "emission_peak_if_radiative_eV": null, "emission_width_at_300_K_eV": null}}, "ground_state": {"method": "r²SCAN", "program": "our DFT code", "energy_above_hull_meV_per_atom": 0, "magnetic_order": "none"}, "notes_on_the_results": {"notes": ["Aligned by the mean electrostatic potential, HSE06's valence-band top lies 0.42 eV below r²SCAN's, and its conduction-band bottom 0.38 eV above r²SCAN's, whose gap is 2.92 eV with the supercell's settings. These values leave out spin–orbit coupling, which narrows the ground state's gap by 0.02 eV. Unless it is said below, a deep level stays put while those edges move, so its depth changes by that edge's shift.", "The formation energies and levels are from single points in our DFT code with r²SCAN, at the same k-point, on the structures that VASP relaxed: the perfect cell's and the defect's at charges of +2, +1, 0, −1 and −2. The elements' energies are our DFT code's too, as the chemical potentials are. The structures, the spins, the orbitals that decide which states count, the trapped hole's binding and the relaxation that follows a capture are VASP's. So are r²SCAN's own gap and band edges above, and the energy by which the perfect crystal traps a carrier, which therefore compares only roughly with the energies here.", "The level (+2/0) takes more than one electron at once (negative U), and there the charge +1 lies 0.17 eV higher. The level (0/−2) is where those two charges cross, but the charge −1 may be stable between them, since the search for a trapped hole found only one that has at most a quarter of its orbital on any one atom, and whose depth this method can't give. Such a carrier can still be a small polaron that one atom shares with its neighbours. By r²SCAN or r²SCAN+rVV10, with the self-interaction taken out, most that we examined had over two thirds of their orbital on seven atoms. The charge of 0 may not be stable at all, since the state at a charge of −1 may lie lower.", "At a charge of −2, it has 2 Sb at 1.93 Å. At a charge of 0, it has 1 Sb at 1.85 Å. At a charge of +2, it has 1 O at 1.47 Å.", "From its element at 0 K, whatever else that would form, it costs 1.58 eV less.", "At a charge of +2 the defect can capture an electron from the conduction-band bottom, which frees 2.61 eV. The atoms then move, and give 2.09 eV to phonons, so the emission peaks at 0.52 eV. Of that relaxation, 0.22 eV is the correction for the cell's size, mostly for the ions' polarisation beyond it. The motion and its forces are only those within the cell. By the forces that set off that motion, the phonons' mean energy is 27 meV, and so the Huang–Rhys factor is 78. That makes the band 0.56 eV wide at half its height in the cold, and 0.81 eV at 300 K. The two states' parabolas cross 0.03 eV up, which is the classical barrier to capture without light. Any error in HSE06's gap passes into these energies. This capture is at the level (+2/+1), 1.11 eV above the valence-band top and 2.61 eV below the conduction-band bottom. That isn't among the levels above, since the state at a charge of +1 misses being stable by 0.17 eV where it comes nearest. In that state, with one unpaired electron and 60% of the atoms' spin on one Sb and two O, it has 2 Sb at 1.90 to 2.28 Å. The atoms' path between the two charges isn't known, so the phonons' energy, the Huang–Rhys factor and the barrier can't be trusted. By these energies so much of what the capture frees goes to phonons that it would hardly give light, so its peak and width are only for information. The electron is taken from its band's edge, though by this method it first traps itself in this crystal, by 0.38 eV, which would lower the zero-phonon line by as much. In our tests in GaN, this method's emission peaks were 0.15 to 0.9 eV too low.", "These further numbers aren't settled. A state at a charge of −1 isn't counted, since a carrier might trap itself more deeply. If it is counted, then by r²SCAN's own states, at +2, +1, 0, −1 and −2, the metastable (−1/−2) lies 1.60 eV above the valence-band top. At a charge of −1 the search for a trapped hole found one that is bound by 1.57 eV, but only 21% of it lies on its leading atom. The distortion that traps the hole costs 0.76 eV, so that its light would peak at 1.39 eV.", "O₂ is taken as no richer than at 1000 K and 1 bar, and all else is at 0 K. With the Fermi level less than 0.78 eV below the conduction-band bottom its energy is below zero, so it would form until it had pushed the Fermi level back."]}, "run_times": {"this_property": ["Our DFT code, r²SCAN single point (24 atoms, 24 k-points): 15 s on 4 vCPUs (AMD EPYC).", "Our DFT code, HSE06 single point (24 atoms, 24 k-points): 84 s on 16 vCPUs (AMD EPYC).", "Our DFT code, HSE06 single point with band energies (24 atoms, 24 k-points, bands at 1 k-point): 95 s on 16 vCPUs (AMD EPYC).", "Our DFT code, r²SCAN single point with band energies (24 atoms, 64 k-points, bands at 4 k-points): 27 s on 4 vCPUs (AMD EPYC).", "Our DFT code, r²SCAN DFPT Γ-point phonons, permittivity and Born charges with their ground state (24 atoms, 24 k-points, further k-points of its own for the field's response): 3.2 min on 16 vCPUs (Intel Xeon).", "Our DFT code, r²SCAN DFPT Γ-point phonons with their ground state (24 atoms, 120 k-points): 7.3 min on 16 vCPUs (Intel Xeon).", "pydefect, finite-size charge corrections, 25 runs: 2 to 8 s each on 4 vCPUs (AMD EPYC), summing to 80 s.", "Our DFT code, r²SCAN single point, 6 runs (1 k-point): from 41 s (97 atoms) to 2.4 min (97 atoms, spin-polarised, charged cell) on 4 vCPUs (Intel Xeon), summing to 8.5 min.", "Its runs, timed or not, include those on the perfect crystal, and any on an element, but not those behind its hull of competing phases."]}}